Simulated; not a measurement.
{"step": "CH2* → CH* + H*", "face": "IrSi(011)", "about": "Part of a network of reactions for the thermal atomic layer deposition of IrSi on itself. The slab was cut from the crystal at rev-vdW-DF2's lattice (a = 5.556, b = 3.295, c = 6.265 Å), and is 7.4 Å thick, with its lowest 50% of atoms held and Si outermost. In rev-vdW-DF2 it had the lowest surface energy, by only 1 to 3%, of 38 endings of 9 low-index faces that aren't polar, each in its smallest cell, at chemical potentials midway between those of the film's equilibria with its two neighbouring solids. In rev-vdW-DF2's tests of this slab with Cl, CO and an adatom, a finer k-mesh than the energies' moved an energy of adsorption by up to 0.03 eV (1.6%), and more held layers by 0.07 eV (4.1%), where the percentages are of those energies' mean size.", "method": "Plane-wave PAW DFT in our DFT code. rev-vdW-DF2 made the structures and vibrations, from starts that learned potentials proposed, and r²SCAN+rVV10, optB88-vdW and RPBE are single points on those structures. optB88-vdW is close kin to rev-vdW-DF2, so their agreement shows little, and RPBE has no dispersion, so it binds large fragments too weakly. A star marks what is adsorbed. Each fragment is alone in its cell on a clean face, where a film that grows is crowded and rough. Energies are electronic, with no zero-point energy unless they say so. The slab is Ir48Si48, with its lowest 48 atoms held, in a cell of 1.57 nm² by 22.5 Å, with a dipole correction. Its k-mesh is 2×2 shifted for structures and 2×2 shifted for energies, which are extrapolated from a Gaussian smearing of 0.2 eV. Each energy had a search for lower electronic states. rev-vdW-DF2's also tested for a magnet, and the other methods have spin only where it found one. Wavenumbers are with the slab held still, so by the reduced mass the stretch of a bond to one of its atoms is too low, by up to about half where that atom is much the lighter. Reactants and products are each at their lowest found, and apart, from runs that aren't among those timed here. Atoms count as bonded within 1.22 times the sum of their covalent radii plus 0.1 Å, and hollows of different stacking aren't told apart.", "search": "The learned potential PET-MAD began 18 scans and 40 guesses with the bonds half made, and refined the lowest, which it also tried at 24 other places. Another learned potential climbed from 32 copies of the lowest tops. DFT tried 2 of the lowest paths, and a lower one may exist. Moves between sites and conformers are taken to be faster than the step. One calculator jumped between all these structures, which is the likely cause of any warning on its trajectory's energy.", "known_errors": ["Against 15 barriers of small molecules on Ru, Rh, Ir and NiAl, derived from measurements (three are those of functionals that match molecular beams, one of them RPBE), the mean absolute error was 0.41 eV (46% of the mean size) in rev-vdW-DF2, 0.50 (55%) in r²SCAN+rVV10, 0.35 (39%) in optB88-vdW and 0.16 (18%) in RPBE. On average rev-vdW-DF2 put the 7 from the gas 0.56 eV (77%) too low, the 5 splittings on the surface 0.29 eV (31%) too low and the 3 recombinations 0.28 eV (22%) too high. In rev-vdW-DF2, 29 differences between them of over 0.2 eV (0.87 on average) were 58% off, and 86% had the right sign. So rev-vdW-DF2 missed our pass mark (0.2 eV and 25%, with differences under 50% off and 85% right in sign). RPBE met it. Trends between faces are barely tested. No measured case had a halogen, a precursor or a large ligand, or was on Mo or a silicide.", "A random 162 steps were searched again on PET-MAD alone, about three times as hard and from another seed. In rev-vdW-DF2 its top was over 0.1 eV lower (about 14% of a typical barrier) in 24, and that much higher in 11. Only 10 of the lower ones were converged saddles that lead to the products, and those were at most 0.5 eV lower.", "As a test of the program alone, VASP made r²SCAN+rVV10 single points on the same structures for 1099 steps of smaller fragments without spin. Its barriers differed from our DFT code's by a mean 0.004 eV (0.6% of their mean size), and by at most 0.03."], "outcome": "The top is a saddle that was converged on DFT's forces, with a negative curvature along its mode. DFT relaxations from its two sides gave the structures before and after it. Those could stop at 0.05 eV/Å, so either may be a shelf and no true minimum.", "top_above_the_reactants_eV": {"rev-vdW-DF2": 1.2, "r²SCAN+rVV10": 1.27, "optB88-vdW": 1.28, "RPBE": 1.28, "range": "0.08 eV, 6% of their mean size (0.08 eV without RPBE)"}, "reaction_energy_eV": {"rev-vdW-DF2": 0.76, "r²SCAN+rVV10": 0.79, "optB88-vdW": 0.79, "RPBE": 0.85, "range": "0.09 eV, 11% of their mean size (0.03 eV without RPBE)", "signs": "agree"}, "rates": {"about": "By transition-state theory, at kT/h over the highest in free energy of the top and the two sides, with no tunnelling, diffusion or count of equivalent paths. Where two fragments meet, a constant is per site, and is to be multiplied by both coverages. The adsorbate's atoms vibrate harmonically on a rigid slab, with imaginary modes and those under 50 cm⁻¹ raised to that, which understates the entropy of what is loosely bound.", "°C": [200, 300, 400], "forward": {"rev-vdW-DF2_zero_point_change_to_the_top_eV": -0.15, "rev-vdW-DF2_prefactor_over_the_top_at_300_°C_per_s": "8.0e+12", "log10_rate_constant_per_s": {"rev-vdW-DF2": [1.6, 3.6, 5.0], "r²SCAN+rVV10": [0.8, 3.0, 4.5], "optB88-vdW": [0.7, 2.9, 4.5], "RPBE": [0.8, 2.9, 4.5], "range": [0.9, 0.7, 0.5], "range_without_RPBE": [0.9, 0.7, 0.5]}}, "backward": {"rev-vdW-DF2_zero_point_change_to_the_top_eV": -0.02, "rev-vdW-DF2_prefactor_over_the_top_at_300_°C_per_s": "7.4e+12", "log10_rate_constant_per_s": {"rev-vdW-DF2": [8.3, 9.1, 9.7], "r²SCAN+rVV10": [8.0, 8.8, 9.5], "optB88-vdW": [7.9, 8.8, 9.4], "RPBE": [8.5, 9.3, 9.8], "range": [0.6, 0.5, 0.4], "range_without_RPBE": [0.4, 0.3, 0.3]}}}, "in_rev-vdW-DF2": {"apart": {"CH2*": "C to 1 Ir and 1 Si", "CH*": "C to 2 Ir and 1 Si", "H*": "H to 1 Ir"}, "along_the_path": {"before": {"eV_against_the_top_on_the_structures_mesh": -0.69, "parting_C1–H2_Å": 1.1, "bonded": "C to 1 Ir and 1 Si"}, "top": {"eV_against_the_top_on_the_structures_mesh": 0.0, "parting_C1–H2_Å": 1.63, "bonded": "C to 2 Ir and 1 Si; H to 1 Ir"}, "after": {"eV_against_the_top_on_the_structures_mesh": -0.49, "parting_C1–H2_Å": 2.7, "bonded": "C to 2 Ir and 1 Si; H to 2 Ir"}}, "at_the_top": {"bonds_to_the_slab_Å": {"C1–Si(s)": [1.84], "C1–Ir(s)": [2.12, 2.21], "H2–Ir(s)": [1.66]}, "own_bonds_Å": {"C1–H3": 1.09}, "bader_charge_e": -0.89, "bader_charges_e": {"C1": -0.96, "H2": -0.01, "H3": 0.08}, "work_function_eV": {"clean": 4.95, "with_it": 4.81}, "d_band_centre_of_the_bonded_atoms_when_clean_eV": -2.11, "largest_move_of_a_slab_atom_Å": 0.41, "wavenumbers_cm-1": "813i 381 448 478 631 762 943 1945 3063", "structure_Å": "C1 0.00 0.00 0.85; H2 -0.28 1.60 0.89; H3 -0.52 -0.01 1.81; Ir(s) -0.87 -0.92 -0.85; Ir(s) 0.62 1.64 -0.50; Si(s) 1.61 -0.71 0.30"}}, "run_times": ["a search for a fragment's poses with the learned potential PET-MAD (99 atoms): 126 s on 16 vCPUs (Intel Xeon).", "a search for a step's saddles with the learned potential PET-MAD (99 atoms): 1,067 s on 16 vCPUs (Intel Xeon).", "rev-vdW-DF2 search for a saddle and its ends in our DFT code, with the learned potential PET-MAD choosing the steps (99 atoms): 610 s on 16 vCPUs (AMD EPYC).", "rev-vdW-DF2 relaxation of a slab in our DFT code (96 atoms): 55 s on 16 vCPUs (AMD EPYC).", "rev-vdW-DF2 single point on a slab in our DFT code, with a search for lower electronic states, 3 runs (96 to 99 atoms): 24 to 241 s each on 16 vCPUs (AMD EPYC).", "r²SCAN+rVV10 single point on a slab in our DFT code, with a search for lower electronic states, 2 runs (96 to 99 atoms): 126 to 1,245 s each on 16 vCPUs (AMD EPYC, Intel Xeon).", "optB88-vdW single point on a slab in our DFT code, with a search for lower electronic states, 2 runs (96 to 99 atoms): 24 to 33 s each on 16 vCPUs (AMD EPYC).", "RPBE single point on a slab in our DFT code, with a search for lower electronic states, 2 runs (96 to 99 atoms): 22 to 89 s each on 16 vCPUs (AMD EPYC, Intel Xeon).", "searches for saddles and their ends with a learned potential, and not DFT (99 atoms): 15 s on one shared H100.", "rev-vdW-DF2 force constants of an adsorbate by finite differences in our DFT code (99 atoms): 287 s on 16 vCPUs (AMD EPYC)."]}